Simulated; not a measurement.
{"formula": "BiCrPaO5", "space_group": "C2/c", "property": "refractive index and optical absorption", "method": {"name": "r²SCAN+U by independent particles, moved to HSE06's gap, without excitons, local fields, phonons or spin–orbit coupling", "program": "dft", "known_error": "We have no test on magnets, and in our tests on 54 other crystals with direct gaps over 1.2 eV, it missed the refractive index measured below the gap by 3% on average."}, "notes": ["Spin–orbit coupling, which is left out, may change the gap and this spectrum.", "HSE06 can hold up moments and open a false gap in a compound that is really a metal, as many with one d electron or a mixed valence are.", "The onsets share the error of HSE06's gap. In our tests on 44 magnetic insulators of 3d metals, HSE06 missed the measured gap, mostly an edge of absorption, by 0.7 eV on average, and was usually too wide.", "The remaining notes are on the crystal's structure and ground state.", "Few compounds of Pa have been made, so a missing competing phase is likelier than usual.", "The ground state's two gaps alone don't show whether spin–orbit coupling has inverted the bands.", "In our tests on oxides, the gap in r²SCAN with a U missed measured ones by 0.5 eV on average, and was about as often too wide as too narrow.", "r²SCAN+U can choose the wrong magnetic order, or give one to a crystal that really has none."], "values": {"refractive_index_at_long_wavelengths": 2.68, "electronic_permittivity": 7.16, "refractive_index_at_589_nm": 2.0, "refractive_index_at_589_nm_by_polarisation": {"nearly perpendicular to the bc plane": 1.75, "at 4° from c": 1.9, "along b": 2.42}, "birefringence_at_long_wavelengths": 0.393, "birefringence_at_589_nm": 0.668, "abbe_number": null, "onset_of_direct_absorption_at_1_per_μm_eV": 0.89, "onset_above_band_gap_eV": 0.0, "onset_of_direct_absorption_at_10_per_μm_eV": 1.27, "direct_absorption_at_589_nm_per_μm": 13, "efficiency_of_an_ideal_solar_cell_0.5_μm_thick_by_direct_absorption_percent": 28.8}, "structure": {"cell": {"a": 6.831, "b": 9.677, "c": 8.148, "beta": 108.68}, "sites": [["Bi", "4e", 0, 0.3306, 0.25], ["Cr", "4e", 0, 0.6641, 0.25], ["Pa", "4a", 0, 0, 0], ["O", "4e", 0, 0.066, 0.25], ["O", "8f", -0.0219, 0.217, 0.9402], ["O", "8f", 0.1559, 0.5072, 0.3993]], "relaxed_in": "r²SCAN+U (U = 1 eV on Cr)", "starting_structure": "a calculated one from the Alexandria database"}, "ground_state": {"method": "r²SCAN+U", "program": "dft", "energy_above_hull_meV_per_atom": 364, "magnetic_order": "antiferromagnetic"}, "notes_on_the_results": {"notes": ["Every transition is moved up by 0.63 eV, which makes the least direct gap 0.89 eV, as in HSE06. That is also its band gap.", "The transition across r²SCAN+U's least direct gap, at Γ, is weak: its Kane energy 2|p|²/m is 0.07 eV, as a mean over polarisations. No transition at that point up to 3.0 eV higher has a mean Kane energy of 1 eV.", "Some polarisation reaches 1 per μm at 0.89 eV, and at 1.10 eV all of them do, a spread of 0.21 eV. The first polarisation lies at 7° from a and the last along b, 90° apart.", "Up to 8 eV, the mean ε₂, smoothed by 0.1 eV, has peaks of 5.6 at 1.4 eV, 3.2 at 1.9 eV, 1.1 at 2.8 eV and 3.1 at 4.4 eV.", "Light of 589 nm lies above the direct gap, so the index there is the real part of a complex one, which we haven't tested and which can change fast with the wavelength. The mean index doesn't rise from 656 nm to 486, where it is 2.43 and 2.12, so it has no Abbe number.", "Sunlight (AM1.5G) offers 52.1 mA/cm² above the band gap of 0.89 eV, of which a film 500 nm thick on a mirror, with no reflection at its front, absorbs 51.9. With only the radiative loss of a perfect absorber with that gap, a film's efficiency would be 28.8%. That is as uncertain as the absorption near the edge.", "The shift exceeds the gap that it corrects, so the strength of the absorption near the edge is uncertain. Where that absorption is strong, the index is uncertain too, even at long wavelengths. In a magnet one shift for all transitions is crude, and those within an ion's own shell, which colour many such crystals, are missing. With Bi and Pa, spin–orbit coupling could lower the edge by anything from almost nothing to about 1.2 eV, and no value from this spectrum is corrected for that. If p, d or f levels of Bi and Pa form a band edge, spin–orbit coupling mixes them, which can brighten a weak or forbidden transition, though not one that parity forbids, and can shrink the spread between polarisations. r²SCAN+U misplaces the f levels of Pa, so the transitions from or to them are unreliable."]}, "run_times": {"this_property": ["HSE06 single point with band energies, 3 runs (16 atoms, 30 k-points, bands at 5 k-points, spin-polarised): 4.7 to 7.8 min each on 16 vCPUs (Intel Xeon), summing to 19 min.", "PBEsol+U single point, 2 runs (16 atoms, 12 k-points, spin-polarised): 13 to 16 s each on 4 vCPUs (Intel Xeon).", "PBEsol+U search for the lowest filling of the orbitals (16 atoms, 12 k-points, spin-polarised, light settings): 46 s on 4 vCPUs (Intel Xeon).", "r²SCAN+U single point with independent-particle optics, 2 runs (16 atoms, 160 k-points, spin-polarised): 76 s (1 k-point for the optics, 54 empty bands) and 24 min (87 empty bands, k·p interpolation between the k-points) on 16 vCPUs (Intel Xeon).", "Together these used 12 vCPU-hours."]}}